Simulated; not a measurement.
{"formula": "ZnInGaO4", "crystal": "ordered InGaZnO4", "space_group": "R3m", "property": "how much a point defect lowers the lattice thermal conductivity", "of": {"defect": "Fe on Ga's site", "site": "3a (0, 0, 0.4313)", "charge": 1, "unpaired_electrons": 4, "guest's_distance_from_that_site_in_r²SCAN_Å": 0.01, "masses_amu": {"Fe": 55.8, "Ga": 69.7}, "1e20_per_cm3_as_percent_of_the_atoms": 0.12}, "series": ["Defects on Ga's site in ordered InGaZnO4, at a charge of +1, as scatterers of heat", "Fe on Ga's site in ordered InGaZnO4, at each charge, as a scatterer of heat", "Fe on Ga's site in different crystals, at a charge of +1, as a scatterer of heat"], "method": {"programs": "VASP 6.6.1 for the forces, phono3py 4.13 for three-phonon scattering and the Boltzmann equation, FourPhonon 1.3 for four-phonon scattering, and our own scripts for the sum over the three lowest branches, isotope scattering (by Tamura's formula), relaxations, force constants and T-matrix", "steps": ["The defect's spin and starting structure were taken from a separate search of ours in VASP, among several structures. By that search's energies in r²SCAN, set against HSE06's band edges, this is its stable charge for Fermi levels from 0 to 1.36 eV above the valence-band top, in a gap of 3.03 eV.", "It was relaxed in r²SCAN in supercells of 63 and 175 sites, and from r²SCAN's structure in HSE06 and in PBEsol in 63, each at that method's own lattice constants, in a uniform background charge, with its spin held. Its distances and stretching constants are given for the large supercell in r²SCAN, and for the small one in the other two. ", "In each of those, force constants were calculated for the guest and its first neighbours, and for any far-moved or spin-bearing atoms and their neighbours, by moves of ±0.02 Å, with symmetry used for equivalent atoms. In r²SCAN's small supercell that was done for the nearest 15 atoms, out to about the second neighbours, and every method takes the outer ones' part from there. HSE06 and PBEsol take the change from the small supercell to the large one from r²SCAN. Further out, to about 9 Å, the change in the force constants comes from the defect's strain and the pure crystal's third-order constants.", "Each phonon's rate of scattering is the T-matrix's, which holds to all orders for one defect in an endless crystal (after Mingo and others, 2010). It's averaged over the defect's orientations, multiplied by the concentration, and added to the phonon's other rates. A rate that is given for a frequency is a weighted mean over the phonons within about 12% of it, each scaled to it as the fourth power (or within about 20% and as the square, for the pure crystal's). So near a sharp resonance it can be far from the rate at that very frequency. Mass and bonds interfere, so their separate parts don't add up to the whole. A resonance here is a frequency at which one scattering channel's phase shift rises through an odd multiple of π/2, where that channel scatters as strongly as it can. It may be sharp or very broad, and is counted only if the shift goes on by at least 0.1π before it falls back. The shifts are found with the crystal's spectrum smoothed over about 0.2% of its highest frequency, so a resonance that needs a sharper feature of that spectrum, such as a flat band's edge, isn't counted. In 200 tests on coarser grids of frequencies and wavevectors, 96% gave the same result within 3%. In the others the lowest resonance moved by up to 60%, or was found on only one grid.", "The pure crystal was relaxed in each method, at 0 K and with no thermal expansion. HSE06's was relaxed in r²SCAN with the hybrid's change in the forces and stress added, as found in a supercell of 63 atoms.", "Its harmonic force constants come from moving each atom by ±0.02 Å, in r²SCAN in a supercell of 224 atoms. HSE06's and PBEsol's are those, plus the method's own difference from r²SCAN in 63 atoms. Each supercell has one k-point, away from Γ, and a cutoff of 420 eV. The dipoles' long-range part has VASP's Born charges in PBEsol, and the electronic permittivity in r²SCAN from our DFT code. It's multiplied by 1.07 in HSE06 and 0.89 in PBEsol, as fitted to their distant force constants.", "Its third- and fourth-order constants were fitted to the forces in small, randomly shaken supercells, in r²SCAN and in PBEsol. HSE06 has no fit of its own. It takes r²SCAN's, with the third order multiplied by 0.97, the ratio of the two methods' cubic forces in one shaken supercell.", "The conductivity is the lattice's alone, with three-phonon, four-phonon and natural isotope scattering, and is a mean over directions unless one is named. Relaxation times were summed over a mesh of 4,761 wavevectors, except in the three lowest branches, which our own script summed over 6,000 distinct ones that crowd towards Γ. There the three- and four-phonon rates are interpolated, with the three-phonon ones near Γ calculated on meshes two and four times as fine. For longer waves than were calculated, both are taken to fall as the square of the frequency. What the full solution of the Boltzmann equation adds to the relaxation times' result was taken from a mesh of 729 wavevectors, and the tunnelling between branches was added."], "known_error": "This method missed our pass mark against measurements at 300 K. For 11 impurities that give few free carriers, r²SCAN's added thermal resistivity is typically off by a factor of 1.6, either way, where the mark was 1.5. The worst three are off by 2.5 to 3, and the conductivity itself typically by 22%. Of 21 pairs of their samples that differ clearly, 15 are in the right order. A twelfth impurity gave no result. No oxide is in that check. It's much worse for dopants that give free carriers. For five in Si, 3C-SiC and GaN, the measured added resistivity is typically four times r²SCAN's, and can be far more, probably because the carriers' own scattering is left out. So these values aren't those of a crystal with that many free carriers. The change in the force constants is cut off beyond the nearest atoms, in every method alike. Against r²SCAN's own forces for a frozen sound wave, on ten dopants, that put the bonds' part of the scattering off by about 10% in the middle of the acoustic band, and by a typical factor of 1.5 (2.7 at worst) at the lowest frequencies tested, either way. Against published calculations of 12 defects, r²SCAN's added resistivity is within 40% for nine. For three shallow dopants it's about two to four times smaller than theirs, which we haven't explained."}, "results": {"r²SCAN": {"mean_conductivity_at_300_K_without_free_carriers_W_per_m_K": {"pure": 24.6, "1e17 per cm³": 24.6, "1e18 per cm³": 24.6, "1e19 per cm³": 24.5, "1e20 per cm³": 23.8, "1e21 per cm³": 19.6}, "defects_per_cm3_that_lower_it_by": {"a tenth": 3.4e+20, "half": "over 1e21"}, "with_1e20_defects_per_cm3": {"fall_at_300_K_percent": 3.6, "added_thermal_resistivity_at_300_K_m_K_per_kW": 1.5, "conductivity_at_300_K_with_part_of_the_scattering_W_per_m_K": {"the change of mass alone": 24.6, "the change of the bonds alone": 23.7}, "other_conductivities_W_per_m_K": {"across c, at 300 K": {"pure": 27.8, "with_defects": 26.7}, "along c, at 300 K": {"pure": 18.2, "with_defects": 17.9}, "at 200 K": {"pure": 43.5, "with_defects": 41.0}, "at 400 K": {"pure": 17.2, "with_defects": 16.8}, "at 600 K": {"pure": 10.6, "with_defects": 10.5}, "with boundaries that limit free paths to 20 nm, at 300 K": {"pure": 5.76, "with_defects": 5.54}, "with boundaries that limit free paths to 100 nm, at 300 K": {"pure": 10.4, "with_defects": 9.88}, "with boundaries that limit free paths to 1000 nm, at 300 K": {"pure": 17.0, "with_defects": 16.2}}, "below_which_half_of_the_heat_is_carried_by_relaxation_times_at_300_K": {"frequency_THz": {"pure": 1.7}, "free_path_nm": {"pure": 180}}, "mean_scattering_rates_of_phonons_at_300_K_per_ns": {"0.5 THz": {"by_the_defects": 0.0041, "by_their_mass_alone": 0.00023, "by_their_bonds_alone": 0.0039, "in_the_pure_crystal": 1.8}, "1 THz": {"by_the_defects": 0.053, "by_their_mass_alone": 0.0037, "by_their_bonds_alone": 0.051, "in_the_pure_crystal": 8.0}, "1.5 THz": {"by_the_defects": 0.24, "by_their_mass_alone": 0.021, "by_their_bonds_alone": 0.22, "in_the_pure_crystal": 21}, "2 THz": {"by_the_defects": 0.7, "by_their_mass_alone": 0.055, "by_their_bonds_alone": 0.7, "in_the_pure_crystal": 37}, "3 THz": {"by_the_defects": 15, "by_their_mass_alone": 0.1, "by_their_bonds_alone": 16, "in_the_pure_crystal": 130}, "4 THz": {"by_the_defects": 17, "by_their_mass_alone": 0.52, "by_their_bonds_alone": 18, "in_the_pure_crystal": 170}}}, "lowest_resonance": {"frequency_THz": 5.0}, "the_guest's_neighbours": [{"to": "1 O", "distance_Å": 1.85, "stretching_constant_eV_per_Å2": 8.6}, {"to": "3 O", "distance_Å": 1.89, "stretching_constant_eV_per_Å2": 7.3}, {"to": "1 O", "distance_Å": 1.89, "stretching_constant_eV_per_Å2": 6.5}], "Ga's_neighbours_in_the_pure_crystal": [{"to": "3 O", "distance_Å": 1.92, "stretching_constant_eV_per_Å2": 7.7}, {"to": "1 O", "distance_Å": 1.95, "stretching_constant_eV_per_Å2": 5.6}, {"to": "1 O", "distance_Å": 1.97, "stretching_constant_eV_per_Å2": 5.3}], "principal_stiffnesses_against_moving_that_atom_alone_eV_per_Å2": {"Fe": [21.8, 21.8, 25.3], "Ga in the pure crystal": [17.6, 20.7, 20.7]}}, "HSE06": {"mean_conductivity_at_300_K_without_free_carriers_W_per_m_K": {"pure": 25.5, "1e17 per cm³": 25.5, "1e18 per cm³": 25.5, "1e19 per cm³": 25.4, "1e20 per cm³": 24.5, "1e21 per cm³": 20.0}, "defects_per_cm3_that_lower_it_by": {"a tenth": 3.1e+20, "half": "over 1e21"}, "with_1e20_defects_per_cm3": {"fall_at_300_K_percent": 3.9, "added_thermal_resistivity_at_300_K_m_K_per_kW": 1.6, "conductivity_at_300_K_with_part_of_the_scattering_W_per_m_K": {"the change of mass alone": 25.4, "the change of the bonds alone": 24.4}, "other_conductivities_W_per_m_K": {"across c, at 300 K": {"pure": 28.7, "with_defects": 27.4}, "along c, at 300 K": {"pure": 19.1, "with_defects": 18.7}, "at 200 K": {"pure": 44.8, "with_defects": 42.0}, "at 400 K": {"pure": 17.8, "with_defects": 17.3}, "at 600 K": {"pure": 11.0, "with_defects": 10.8}, "with boundaries that limit free paths to 20 nm, at 300 K": {"pure": 5.88, "with_defects": 5.63}, "with boundaries that limit free paths to 100 nm, at 300 K": {"pure": 10.7, "with_defects": 10.1}, "with boundaries that limit free paths to 1000 nm, at 300 K": {"pure": 17.4, "with_defects": 16.5}}, "below_which_half_of_the_heat_is_carried_by_relaxation_times_at_300_K": {"frequency_THz": {"pure": 1.7}, "free_path_nm": {"pure": 180}}, "mean_scattering_rates_of_phonons_at_300_K_per_ns": {"0.5 THz": {"by_the_defects": 0.0041, "by_their_mass_alone": 0.00022, "by_their_bonds_alone": 0.004, "in_the_pure_crystal": 1.7}, "1 THz": {"by_the_defects": 0.053, "by_their_mass_alone": 0.0035, "by_their_bonds_alone": 0.051, "in_the_pure_crystal": 8.2}, "1.5 THz": {"by_the_defects": 0.23, "by_their_mass_alone": 0.02, "by_their_bonds_alone": 0.22, "in_the_pure_crystal": 20}, "2 THz": {"by_the_defects": 0.7, "by_their_mass_alone": 0.051, "by_their_bonds_alone": 0.7, "in_the_pure_crystal": 35}, "3 THz": {"by_the_defects": 22, "by_their_mass_alone": 0.08, "by_their_bonds_alone": 23, "in_the_pure_crystal": 120}, "4 THz": {"by_the_defects": 19, "by_their_mass_alone": 0.52, "by_their_bonds_alone": 20, "in_the_pure_crystal": 170}}}, "lowest_resonance": {"frequency_THz": 5.1}, "the_guest's_neighbours": [{"to": "1 O", "distance_Å": 1.85, "stretching_constant_eV_per_Å2": 8.4}, {"to": "1 O", "distance_Å": 1.88, "stretching_constant_eV_per_Å2": 6.5}, {"to": "3 O", "distance_Å": 1.88, "stretching_constant_eV_per_Å2": 7.0}], "Ga's_neighbours_in_the_pure_crystal": [{"to": "3 O", "distance_Å": 1.91, "stretching_constant_eV_per_Å2": 7.0}, {"to": "2 O", "distance_Å": 1.96, "stretching_constant_eV_per_Å2": 4.8}], "principal_stiffnesses_against_moving_that_atom_alone_eV_per_Å2": {"Fe": [22.6, 22.6, 25.6], "Ga in the pure crystal": [17.0, 20.2, 20.2]}}, "PBEsol": {"mean_conductivity_at_300_K_without_free_carriers_W_per_m_K": {"pure": 23.3, "1e17 per cm³": 23.3, "1e18 per cm³": 23.3, "1e19 per cm³": 23.2, "1e20 per cm³": 22.5, "1e21 per cm³": 18.4}, "defects_per_cm3_that_lower_it_by": {"a tenth": 3.3e+20, "half": "over 1e21"}, "with_1e20_defects_per_cm3": {"fall_at_300_K_percent": 3.7, "added_thermal_resistivity_at_300_K_m_K_per_kW": 1.6, "conductivity_at_300_K_with_part_of_the_scattering_W_per_m_K": {"the change of mass alone": 23.2, "the change of the bonds alone": 22.4}, "other_conductivities_W_per_m_K": {"across c, at 300 K": {"pure": 26.2, "with_defects": 25.1}, "along c, at 300 K": {"pure": 17.5, "with_defects": 17.2}, "at 200 K": {"pure": 41.0, "with_defects": 38.6}, "at 400 K": {"pure": 16.3, "with_defects": 15.9}, "at 600 K": {"pure": 10.2, "with_defects": 10.0}, "with boundaries that limit free paths to 20 nm, at 300 K": {"pure": 5.48, "with_defects": 5.26}, "with boundaries that limit free paths to 100 nm, at 300 K": {"pure": 9.81, "with_defects": 9.31}, "with boundaries that limit free paths to 1000 nm, at 300 K": {"pure": 16.0, "with_defects": 15.3}}, "below_which_half_of_the_heat_is_carried_by_relaxation_times_at_300_K": {"frequency_THz": {"pure": 1.6}, "free_path_nm": {"pure": 190}}, "mean_scattering_rates_of_phonons_at_300_K_per_ns": {"0.5 THz": {"by_the_defects": 0.0052, "by_their_mass_alone": 0.00025, "by_their_bonds_alone": 0.005, "in_the_pure_crystal": 1.9}, "1 THz": {"by_the_defects": 0.068, "by_their_mass_alone": 0.0041, "by_their_bonds_alone": 0.066, "in_the_pure_crystal": 8.4}, "1.5 THz": {"by_the_defects": 0.32, "by_their_mass_alone": 0.023, "by_their_bonds_alone": 0.3, "in_the_pure_crystal": 22}, "2 THz": {"by_the_defects": 0.93, "by_their_mass_alone": 0.058, "by_their_bonds_alone": 0.91, "in_the_pure_crystal": 40}, "3 THz": {"by_the_defects": 11, "by_their_mass_alone": 0.14, "by_their_bonds_alone": 12, "in_the_pure_crystal": 120}, "4 THz": {"by_the_defects": 17, "by_their_mass_alone": 0.86, "by_their_bonds_alone": 18, "in_the_pure_crystal": 190}}}, "lowest_resonance": {"frequency_THz": 4.9}, "the_guest's_neighbours": [{"to": "1 O", "distance_Å": 1.85, "stretching_constant_eV_per_Å2": 8.3}, {"to": "4 O", "distance_Å": 1.88, "stretching_constant_eV_per_Å2": 6.4}], "Ga's_neighbours_in_the_pure_crystal": [{"to": "3 O", "distance_Å": 1.91, "stretching_constant_eV_per_Å2": 6.9}, {"to": "1 O", "distance_Å": 1.96, "stretching_constant_eV_per_Å2": 5.1}, {"to": "1 O", "distance_Å": 1.97, "stretching_constant_eV_per_Å2": 4.8}], "principal_stiffnesses_against_moving_that_atom_alone_eV_per_Å2": {"Fe": [19.8, 19.8, 25.0], "Ga in the pure crystal": [16.3, 19.0, 19.0]}}}, "agreement": "At 300 K, 1e20 of these defects per cm³ lower the mean conductivity by 3.6% in r²SCAN, 3.9% in HSE06 and 3.7% in PBEsol. So the methods agree closely on the added resistivity, whose largest value is 1.10 times the smallest. Beside that of the Ga that it replaces, the guest's mean stiffness is 17% higher in r²SCAN, 24% higher in HSE06 and 19% higher in PBEsol. In every method the change of the bonds alone scatters more than that of mass. The lowest resonance is at 5.0 THz in r²SCAN, 5.1 THz in HSE06 and 4.9 THz in PBEsol.", "structure": {"host": {"cell_in_Å": {"r²SCAN": {"a": 3.317, "c": 25.809}, "HSE06": {"a": 3.313, "c": 25.837}, "PBEsol": {"a": 3.317, "c": 25.791}}, "sites_in_r²SCAN": [["Zn", "3a", 0.0, 0.0, -0.0004], ["In", "3a", 0.0, 0.0, 0.2153], ["Ga", "3a", 0.0, 0.0, 0.4313], ["O", "3a", 0.0, 0.0, 0.0973], ["O", "3a", 0.0, 0.0, 0.3548], ["O", "3a", 0.0, 0.0, 0.507], ["O", "3a", 0.0, 0.0, 0.9232]], "starting_structure": "a calculated one from the Materials Project"}, "the_guest's_place_in_r²SCAN_as_fractions_of_the_cell": [0.0, 0.0, 0.432], "nearby_atoms_in_r²SCAN_in_Å_from_the_guest_with_x_along_a_and_y_in_the_plane_of_a_and_b": [["Fe", 0.0, 0.0, 0.0], ["O", 0.0, 0.0, 1.85], ["O", 0.0, 0.0, -1.89], ["O", -1.63, 0.94, -0.03], ["O", 0.0, -1.89, -0.03], ["O", 1.63, 0.94, -0.03], ["Zn", -1.68, 0.97, -2.55], ["Zn", 0.0, -1.94, -2.55], ["Zn", 1.68, 0.97, -2.55], ["Ga", 1.67, -2.88, -0.01], ["Ga", 1.66, 2.89, -0.01], ["Ga", -1.65, 2.89, -0.01], ["Ga", 3.33, -0.01, -0.01], ["Ga", -3.33, -0.01, -0.01], ["Ga", -1.67, -2.88, -0.01]]}, "notes": {"on all the methods": ["These values are for this defect alone, spread at random, with no clusters or precipitates. The higher concentrations may be far more than the crystal can dissolve.", "A charged defect comes with free carriers or with other defects that balance its charge, and their own scattering is left out, as is any heat that carriers conduct. For a shallow dopant, the free carriers can scatter more than the dopant does.", "The charge's pull on the ions is included only within the supercell. In 16 tests in r²SCAN, carrying it on to 11 Å by Coulomb's law typically raised the added resistivity by about 10% (from −4 to +21%), so it's probably a little low here, unless other charges screen that pull. The rates at the lowest frequencies typically rose by half, and at most nearly threefold, while some others fell. In 56 more tests it moved the lowest resonance by over 10% in about a tenth, and at most by a factor of two.", "Scattering by the defect's spin, or by its hopping between equivalent distortions, is left out.", "Spin–orbit coupling is left out.", "In r²SCAN, the added resistivity at 1e20 per cm³ changes by 0.17% without the finest mesh of wavevectors, by relaxation times, and by 17% if the second neighbours' own force constants come from the strain alone. So the change in the bonds reaches far, and some of it probably lies beyond the atoms that were moved.", "The real material's atoms are disordered, which scatters phonons strongly. This ordered model conducts much better, so a defect lowers its conductivity by a larger share.", "The pure crystal's own force constants and scattering rates were calculated once beforehand, in 1,491 core-hours, which the runs below leave out.", "VASP prints its BRMIX warning once in a charged cell's first, rough run, since that starts from neutral atoms' density. That one is harmless."]}, "run_times": ["r²SCAN relaxation in VASP (63 atoms): 1,135 s on 16 vCPUs (AMD EPYC).", "r²SCAN force constants in VASP, 3 runs (63 atoms): 2,136 to 2,830 s each on 16 vCPUs (AMD EPYC, Intel Xeon).", "the change in the force constants, and the supercell's stability, 4 runs: 1 to 2 s each on 4 vCPUs (AMD EPYC, Intel Xeon).", "r²SCAN relaxation in VASP (175 atoms): 3,514 s on 32 vCPUs (AMD EPYC).", "r²SCAN force constants in VASP, 4 runs (175 atoms): 5,823 to 11,851 s each on 32 vCPUs (AMD EPYC).", "the T-matrix, and the Boltzmann equation in phono3py, 3 runs: 201 to 278 s each on 16 vCPUs (AMD EPYC, Intel Xeon).", "the scattering's phase shifts, for any resonances, 3 runs: 74 to 88 s each on 16 vCPUs (AMD EPYC, Intel Xeon).", "HSE06 relaxation in VASP (63 atoms): 1,389 s on 32 vCPUs (Intel Xeon).", "HSE06 single point, with the orbitals' phases, in VASP (63 atoms): 519 s on 32 vCPUs (Intel Xeon).", "HSE06 force constants in VASP, 4 runs (63 atoms): 2,608 to 3,243 s each on 32 vCPUs (AMD EPYC, Intel Xeon).", "PBEsol relaxation in VASP (63 atoms): 315 s on 16 vCPUs (AMD EPYC).", "PBEsol force constants in VASP (63 atoms): 2,683 s on 16 vCPUs (AMD EPYC)."]}